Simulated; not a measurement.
{"formula": "Tl2ThCl6", "space_group": "P2_1/c", "property": "spin–orbit splittings at the band edges", "method": {"name": "r²SCAN with spin–orbit coupling", "program": "dft", "known_error": "In our tests on 11 semiconductors with no atom heavier than tellurium, r²SCAN's split-off energies were typically 5% under the measured ones (in Carrier and Wei, arXiv:cond-mat/0403409), while its gaps are usually too narrow, and its spin splittings have had only one test against measurement (Sakano et al., arXiv:1205.3005)."}, "notes": ["The bands, and so the gap, were made self-consistent with spin–orbit coupling, with no atom moved.", "The crystal has an inversion, which with time reversal keeps every level twofold, so no band's spins are split.", "Coordinates of k are in the reciprocal axes of the conventional cell.", "The remaining notes are on the crystal's structure and ground state.", "Without spin–orbit coupling, the gap in r²SCAN+rVV10 of a halide of Tl or Pb is typically about 10% too narrow.", "With spin–orbit coupling a gap in r²SCAN+rVV10 is usually too narrow, so it needn't be nearer the real one than the gap without."], "caution": "The crystal's structure or ground state is in some doubt; see the notes after the results.", "structure": {"cell": {"a": 7.109, "b": 7.843, "c": 12.179, "beta": 123.72}, "sites": [["Tl", "4e", 0.2751, 0.0802, 0.7476], ["Th", "2a", 0, 0, 0], ["Cl", "4e", 0.1657, 0.0204, 0.2581], ["Cl", "4e", 0.2287, 0.7079, 0.0436], ["Cl", "4e", 0.3554, 0.1823, 0.0419]], "relaxed_in": "r²SCAN+rVV10", "starting_structure": "a calculated one from the Alexandria database"}, "values": {"r²SCAN_gap_without_the_coupling_eV": 4.47, "r²SCAN_gap_with_the_coupling_eV": 4.28, "valence_top_at": "Γ", "conduction_bottom_at": "near k = (0.33, 0, 0)", "valence_spin_splitting_meV": 0, "valence_spin_splitting_coefficient_α_eV_Å": 0, "conduction_spin_splitting_meV": 0, "conduction_spin_splitting_coefficient_α_eV_Å": 0}, "ground_state": {"method": "r²SCAN+rVV10", "program": "dft", "energy_above_hull_meV_per_atom": 60, "magnetic_order": "none"}, "notes_on_the_results": {"notes": ["Without the coupling, the valence edge at Γ has three levels within 232 meV. With it, the second pair of levels there lies 220 meV lower than the first, and the third 240 meV lower. The closest fit to one threefold level has a split-off energy of 19 meV. That doesn't count as a value, since unrelated levels can fit so small an energy by chance.", "Without the coupling, the conduction edge isn't a threefold level that lies clear of the other bands, so it gets no split-off energy.", "The remaining notes are on the crystal's structure and ground state.", "The crystal's relaxation moved far from the starting structure.", "The crystal lies 60 meV per atom above another structure of this formula, one built by analogy with a form of In₂ThBr₆, in space group C2/c."]}, "run_times": {"this_property": ["r²SCAN single point (18 atoms, 24 k-points): 30 s on 4 vCPUs (Intel Xeon).", "r²SCAN single point (18 atoms, 72 k-points): 23 s on 16 vCPUs (Intel Xeon).", "r²SCAN single point with band energies, 3 runs (18 atoms, 24 k-points): from 5 s (bands at 15 k-points) to 15 s (bands at 54 k-points) on 16 vCPUs, summing to 30 s.", "r²SCAN+SOC single point with band energies (18 atoms, 24 k-points, with a search for the band edges over many further k-points): 27 s on 16 vCPUs (Intel Xeon).", "Together these used 23 vCPU-minutes."]}}